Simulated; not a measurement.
{"formula": "RbCO3", "space_group": "C2/c", "property": "orbital make-up of the electronic states", "method": {"name": "r²SCAN, with Löwdin's projections of the states", "program": "our DFT code", "known_error": "In our tests on 61 crystals, our DFT code and VASP agreed within 0.05 eV on a centre and 1 point on a share nine times in ten, but another choice of orbitals often changes a share by 10 to 60% of itself, and typically moves a centre by 0.1 eV, or by 0.3 for an early metal's d and 0.7 for a metal's p."}, "notes": ["Our DFT code projects the states on free atoms' orbitals, made orthogonal by Löwdin's method, and our own script averages over energy, so counts and shares are approximate.", "A shell's centre is the mean energy of the middle 80% of its filled states, over all its element's atoms, and its marks are the means around their 10% and 90% points. Its count includes its share of the bonds, so a formally empty shell has one too.", "What a shell has below the lowest energy that is counted, as in the 2s bands of N, O and F, is left out, so its count can be short.", "Energies are from the valence-band top, and states are counted down to −12 eV, or −17 for Rb 4p. A shell may have gaps between its marks, so its centre is a mean and needn't be a level. Weight in a distant band can pull a mark far out, and the centre too.", "The shares of the highest filled and the lowest empty state are means over any states that are degenerate with them. Those within 0.3 eV can differ, since a flatter band nearby can outweigh that state.", "The rest of the states lies in shells that aren't named, such as most elements' outer s, or in no orbital, as between the atoms. Most metals' empty p shells aren't projected on, so their neighbours' counts and shares take in part of that weight.", "These states are calculated without spin–orbit coupling, which would split Rb 4p.", "The remaining notes are on the crystal's structure and ground state.", "A measured crystal that otherwise matches it is reported with a distortion to a lower symmetry, which the calculated one lacks.", "The gap in r²SCAN is typically 20 to 30% too narrow, by our tests."], "values": {"filled_shells": {"Rb 4p": {"electrons_per_atom": 6.0, "centre_eV": -8.33, "lower_mark_eV": -8.6, "upper_mark_eV": -7.6}, "C 2p": {"electrons_per_atom": 1.4, "centre_eV": -5.32, "lower_mark_eV": -8.0, "upper_mark_eV": -3.6}, "O 2p": {"electrons_per_atom": 4.6, "centre_eV": -2.76, "lower_mark_eV": -7.3, "upper_mark_eV": -0.1}}, "shares_within_0.3_eV_of_the_valence_band_top_percent": {"O 2p": 98, "the rest": 2}, "shares_within_0.3_eV_of_the_conduction_band_bottom_percent": {"O 2p": 82, "C 2p": 2, "the rest": 16}, "shares_of_the_highest_filled_state_percent": {"O 2p": 99, "the rest": 1}, "shares_of_the_lowest_empty_state_percent": {"O 2p": 77, "C 2p": 2, "the rest": 21}}, "structure": {"cell": {"a": 9.601, "b": 10.605, "c": 7.598, "beta": 127.06}, "sites": [["Rb", "4e", 0, 0.1599, 0.25], ["Rb", "4e", 0, 0.7629, 0.25], ["C", "8f", 0.2042, 0.4741, 0.2671], ["O", "8f", 0.0652, 0.4574, 0.5879], ["O", "8f", 0.1932, 0.0497, 0.0835], ["O", "8f", 0.2091, 0.3579, 0.2567]], "relaxed_in": "r²SCAN", "starting_structure": "a measured one from the Crystallography Open Database"}, "ground_state": {"method": "r²SCAN", "program": "our DFT code", "energy_above_hull_meV_per_atom": 45, "magnetic_order": "none"}, "notes_on_the_results": {"notes": ["The highest energy at which Rb 4p holds most of the states is −8.03 eV, and the next band begins 0.45 eV above that.", "The remaining notes are on the crystal's structure and ground state.", "The crystal's relaxation began in space group P2_1/c with 40 atoms in the primitive cell, and ended within 0.03 Å of the higher symmetry of space group C2/c."]}, "run_times": {"this_property": ["Our DFT code, r²SCAN single point with density of states (20 atoms, 4×4×4 k-mesh, 9×9×9 k-mesh for the density of states): 32 s on 16 vCPUs (AMD EPYC)."]}}